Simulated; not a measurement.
{"formula": "MoO3", "space_group": "Pna2_1", "property": "point defect", "of": {"defect": "V on Mo's site"}, "method": {"name": "HSE06 supercell at one k-point, with the atoms held where r²SCAN left them after a search in PBEsol, and corrected for its size", "program": "VASP 6.6.1, with our DFT code for the band gap and the permittivities, and pydefect 0.10.1 for the correction", "known_error": "Twelve levels of V to Ni in five semiconductors, none an oxide or halide, lay 0.2 eV too near the valence band on average and up to 0.75."}, "notes": ["Charges from +3 to −1 were calculated, in a supercell of 64 atoms whose images lie 10.6 Å apart. There, at one mean-value k-point, away from Γ, VASP relaxed 23 defect structures with PBEsol, and then, with r²SCAN, the best at each charge that the defect held. A relaxation stops, often at its first step in the second functional, once it is predicted to gain under 4 meV more in the first or 8 meV in the second, and that gain is counted. One that runs out of steps may have up to 50 meV left. The size correction (after Kumagai and Oba) uses a static permittivity of 10 to 125 by axis.", "Where V has a partly filled d or f shell, its levels are less sure, since its structures and spins come from semilocal functionals, and a hybrid too can misplace such a shell.", "Only the nearest neighbours are listed, so longer bonds may be left out.", "In such a compound of Mo, HSE06's gap may be too wide as well as too narrow, and the levels' depths err with it.", "The remaining notes are on the crystal's structure and ground state.", "The gap in r²SCAN is typically 20 to 30% too narrow, by our tests."], "caution": "Some of these results are doubtful; see the notes after them.", "structure": {"cell": {"a": 5.587, "b": 5.423, "c": 7.163}, "sites": [["Mo", "4a", 0.0834, 0.006, 0], ["O", "4a", 0.0083, 0.9309, 0.2479], ["O", "4a", 0.1987, 0.2867, 0.4594], ["O", "4a", 0.2488, 0.271, 0.0362]], "relaxed_in": "r²SCAN", "starting_structure": "a calculated one from the Materials Project"}, "values": {"host_band_gap_eV": 3.08, "stable_charges": null, "transition_levels": [{"charges": "+2/-1", "above_valence_band_eV": null, "below_conduction_band_eV": null}]}, "ground_state": {"method": "r²SCAN", "program": "our DFT code", "energy_above_hull_meV_per_atom": 0, "magnetic_order": "none"}, "notes_on_the_results": {"notes": ["VASP then ran HSE06 on six of the defect's structures and on the perfect cell, with the atoms held. Those are the states that were stable in r²SCAN or might become so, with any other spin that lay lowest in PBEsol but that neither of the two could hold, and the hybrid hasn't tested any other charge. The valence-band top is the perfect cell's highest level, moved by r²SCAN's step from its k-point to the true top, and the gap of 3.1 eV is HSE06's by our DFT code.", "The study in r²SCAN has these doubts. The closed shell at a charge of +1 came out unstable beside a stable open one, from whose structure it wasn't started. So a lower form or spin of it may have been missed, and its energy and levels aren't settled. That charge may be the lowest in mid-gap, so the energy there isn't settled. The hybrid ran only on its structures, so a level beside a charge of +1 isn't settled here either.", "As the Fermi level rises through the gap, the defect's charge seems to go from +2 to −1. (+2/−1) isn't settled, and came out 1.53 eV above the valence-band top and 1.55 eV below the conduction-band bottom. It takes more than one electron at once (negative U), and there the charge +1 lies 0.57 eV higher and 0 lies 0.68 eV higher.", "Counting from the valence-band top, the study from r²SCAN's energies, in the same gap, has (+3/+2) at 0.07 eV; (+2/−1) at 1.42 eV. Not all of that study's levels are settled.", "At a charge of −1, it has 4 O at 1.66 to 1.91 Å, where Mo had 4 O at 1.73 to 1.91 Å. At a charge of +2, with one unpaired electron and 89% of the atoms' spin on two O, it has 6 O at 1.71 to 2.08 Å, where Mo had 4 O at 1.73 to 1.91 Å, and lies 0.8 Å off the site, and one O atom has moved 1.1 Å off its site, and two O have formed a bond of 1.32 Å.", "At a charge of +3, HSE06 leaves a force of 1.8 eV/Å, net of any in the perfect cell, on an atom of a localised state that misses being stable by 0.30 eV, so that state might gain up to some tenths of an eV by relaxing.", "The remaining notes are on the crystal's structure and ground state.", "The crystal's relaxation began in space group Pc with 16 atoms in the primitive cell, and ended within 0.03 Å of the higher symmetry of space group Pna2_1."]}, "run_times": {"this_property": ["Our DFT code, r²SCAN single point (16 atoms, 48 k-points): 7 s on 4 vCPUs (AMD EPYC).", "Our DFT code, HSE06 single point with band energies (16 atoms, 54 k-points, bands at 3 k-points): 83 s on 16 vCPUs (AMD EPYC).", "Our DFT code, r²SCAN single point with band energies (16 atoms, 96 k-points, bands at 4 k-points): 16 s on 4 vCPUs (AMD EPYC).", "Our DFT code, r²SCAN DFPT Γ-point phonons, permittivity and Born charges with their ground state (16 atoms, 72 k-points, further k-points of its own for the field's response): 53 s on 16 vCPUs (AMD EPYC).", "Our DFT code, r²SCAN DFPT Γ-point phonons with their ground state (16 atoms, 280 k-points): 2.0 min on 16 vCPUs (AMD EPYC).", "pydefect, finite-size charge corrections, 36 runs: 2 to 4 s each on 4 vCPUs (AMD EPYC), summing to 97 s.", "Its runs, timed or not, include those on the perfect crystal, and the semilocal search for the defect's structures."]}}